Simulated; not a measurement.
{"material": "amorphous Ge₀.₇Ga₀.₃O₁.₈₅ on 4H-SiC", "family": "amorphous insulators on GaN and silicon carbide", "design": {"channel": "4H-SiC", "host": "Ge", "guest": "Ga", "share": 0.3, "nitrogen": 0}, "what": "one cell of amorphous Ge₀.₇Ga₀.₃O₁.₈₅", "formula": "Ga12Ge28O74", "method": "Quenched from the melt with the learned potential PET-MAD, which also gave the vibrations, and relaxed with its cell in r²SCAN (our DFT code). The gap with vibrations is from one snapshot, so its difference from the gap at rest is noisy. A gap is at Γ. It passes over one filled level for every 20 anions, and up to as many empty ones that are spread over fewer than ten atoms. The optical permittivity is from r²SCAN in VASP.", "check_against_measurements": {"summary": "Barriers for holes were compared with 18 photoemission values from three groups, mostly of simple oxides on GaN. A change of insulator within one group's values was 0.63 eV off, against 1.03 eV for predicting no change, but among the metal oxides alone it was hardly better than predicting no change. Barriers for electrons failed the same check (1.6 eV off, no better than no change), and oxynitrides, the interface's own dipole and the other properties are unchecked.", "properties": {"barrier for holes": {"bar": "missed, with an error in a change of 0.63 eV, where 0.5 was allowed and predicting no change gives 1.03", "least_change_taken_as_resolved": "0.65 eV"}}, "failed": {"barrier for electrons": "an error in a change of 1.63 eV, against a bar of 0.50 and 1.60 for predicting no change"}}, "known_limit": "Against 12 measured cases on GaN and SiC, ten of this method's conduction edges were within about 0.8 eV, as often high as low. MgO's was about 3 eV too low, and that of an oxide of Al and Ti 1.5 eV too high. So a change in the barrier for electrons between insulators was no better than predicting none.", "caveats": ["By our own rule, a cell is partly crystallised if its cations' strongest Bragg peak is over half a perfect crystal's. Glassy ones have 0.15 to 0.4 of it, and some lie between.", "The hybrid's gaps of these glasses can miss those of real films by about 2 eV either way. Silica's is 9.9 eV against a measured 8.9 (Afanas'ev and Stesmans, 2000), and MgO's barriers on GaN are 2.3 eV for holes and 0.1 for electrons, against a measured 1.2 and 2.8 (Supardan and colleagues, 2019)."], "quench_ps": 14.7, "partly_crystallised": false, "density_g_cm3": 3.928, "optical_permittivity_zz": 2.734, "gap_ev": {"r2scan": 3.292, "hse06": 4.489, "dielectric_dependent_pbe0": 6.452, "dielectric_dependent_pbe0_with_vibrations": 6.105}, "cations": {"Ga": {"anions_around": 4.083, "median_bond_angstrom": 1.839}, "Ge": {"anions_around": 4.071, "median_bond_angstrom": 1.749}}, "largest_force_left_ev_angstrom": 0.039, "structure_from_learned_potential": {"lattice_angstrom": [[12.013, 0.0, 0.0], [0.0, 12.013, 0.0], [0.0, 0.0, 12.013]], "sites_fractional": [["Ga", 0.7387, 0.5803, 0.6609], ["O", 0.4407, 0.1247, 0.1797], ["O", 0.161, 0.4445, 0.1726], ["O", 0.7282, 0.6491, 0.8035], ["O", 0.7274, 0.0446, 0.8234], ["O", 0.8403, 0.3367, 0.1446], ["Ga", 0.1241, 0.0353, 0.7835], ["Ga", 0.8692, 0.5893, 0.8618], ["O", 0.8362, 0.6799, 0.563], ["Ge", 0.8093, 0.0449, 0.9374], ["O", 0.8103, 0.4868, 0.9543], ["O", 0.3484, 0.3553, 0.3081], ["Ge", 0.1455, 0.2408, 0.9732], ["Ge", 0.3369, 0.7204, 0.8893], ["O", 0.8892, 0.2426, 0.3864], ["O", 0.8214, 0.2789, 0.6737], ["O", 0.0304, 0.3101, 0.0269], ["Ge", 0.4125, 0.7556, 0.3201], ["O", 0.4231, 0.2587, 0.7779], ["O", 0.225, 0.274, 0.6621], ["Ge", 0.4796, 0.631, 0.0959], ["Ga", 0.7143, 0.7282, 0.4754], ["O", 0.7116, 0.511, 0.1776], ["O", 0.7163, 0.6636, 0.3411], ["Ga", 0.6006, 0.9649, 0.8024], ["Ge", 0.829, 0.4741, 0.0962], ["O", 0.6474, 0.438, 0.6369], ["O", 0.2409, 0.0685, 0.2709], ["O", 0.8587, 0.5053, 0.7242], ["O", 0.5011, 0.0637, 0.884], ["O", 0.1953, 0.685, 0.8949], ["O", 0.1077, 0.0683, 0.6377], ["O", 0.2934, 0.0046, 0.0344], ["O", 0.1042, 0.8966, 0.2318], ["Ge", 0.1753, 0.3726, 0.7571], ["Ge", 0.9042, 0.3816, 0.412], ["O", 0.8092, 0.0103, 0.2926], ["O", 0.5519, 0.4914, 0.3717], ["O", 0.512, 0.2661, 0.0064], ["Ge", 0.8803, 0.8469, 0.0323], ["Ge", 0.3036, 0.0976, 0.142], ["O", 0.9738, 0.6861, 0.8167], ["Ge", 0.5219, 0.213, 0.8726], ["O", 0.022, 0.7813, 0.0169], ["O", 0.911, 0.8416, 0.1785], ["O", 0.0767, 0.6635, 0.498], ["Ge", 0.5459, 0.2134, 0.1381], ["Ga", 0.5428, 0.5091, 0.5367], ["O", 0.7108, 0.8774, 0.4681], ["O", 0.5595, 0.9787, 0.6599], ["Ga", 0.0582, 0.7688, 0.1665], ["Ge", 0.6997, 0.5242, 0.3215], ["Ge", 0.9232, 0.3828, 0.6733], ["Ge", 0.9621, 0.7463, 0.519], ["O", 0.8436, 0.1785, 0.973], ["Ge", 0.3274, 0.5836, 0.6778], ["O", 0.7969, 0.734, 0.9922], ["O", 0.7585, 0.957, 0.0591], ["Ge", 0.9214, 0.2327, 0.0841], ["Ge", 0.0519, 0.5243, 0.2166], ["Ga", 0.0041, 0.1686, 0.3205], ["O", 0.6023, 0.9279, 0.2471], ["Ge", 0.5309, 0.0896, 0.5731], ["O", 0.9155, 0.945, 0.9286], ["O", 0.5473, 0.0496, 0.4346], ["O", 0.9487, 0.5562, 0.1157], ["O", 0.3131, 0.6724, 0.3807], ["O", 0.9673, 0.131, 0.1747], ["O", 0.5911, 0.6291, 0.0017], ["O", 0.3463, 0.8718, 0.2604], ["O", 0.9692, 0.4095, 0.5402], ["O", 0.6271, 0.6353, 0.5676], ["O", 0.1067, 0.6556, 0.2438], ["O", 0.222, 0.3335, 0.891], ["O", 0.2838, 0.7078, 0.6202], ["O", 0.2826, 0.0717, 0.7891], ["Ge", 0.9251, 0.9223, 0.3119], ["O", 0.2087, 0.5058, 0.7167], ["O", 0.503, 0.8071, 0.4228], ["Ge", 0.3273, 0.18, 0.6988], ["Ge", 0.6776, 0.2982, 0.6797], ["O", 0.2317, 0.2231, 0.1012], ["O", 0.9676, 0.4772, 0.3244], ["O", 0.3894, 0.1259, 0.581], ["O", 0.1938, 0.8884, 0.4502], ["O", 0.6029, 0.84, 0.8855], ["O", 0.3705, 0.697, 0.03], ["O", 0.03, 0.3572, 0.7662], ["O", 0.5036, 0.6991, 0.2218], ["O", 0.0079, 0.0217, 0.3906], ["O", 0.7658, 0.4378, 0.4179], ["O", 0.1201, 0.2587, 0.339], ["Ga", 0.076, 0.9703, 0.532], ["Ge", 0.6676, 0.7195, 0.9184], ["O", 0.0949, 0.1243, 0.9057], ["O", 0.9893, 0.8646, 0.595], ["O", 0.4461, 0.4965, 0.1408], ["O", 0.6444, 0.2685, 0.8187], ["Ge", 0.0786, 0.7669, 0.8748], ["O", 0.1222, 0.8892, 0.8199], ["Ge", 0.2228, 0.9291, 0.3097], ["Ga", 0.3575, 0.9912, 0.8993], ["Ge", 0.5938, 0.9185, 0.395], ["Ga", 0.2156, 0.7227, 0.4869], ["O", 0.6089, 0.2128, 0.5864], ["O", 0.6703, 0.1386, 0.1393], ["O", 0.3737, 0.8529, 0.8488], ["O", 0.5681, 0.3204, 0.2316], ["Ga", 0.2121, 0.325, 0.2461], ["O", 0.3997, 0.6216, 0.8009], ["O", 0.9209, 0.7979, 0.3845], ["Ge", 0.7068, 0.0085, 0.1899], ["Ge", 0.4658, 0.4202, 0.2631], ["O", 0.4061, 0.4975, 0.5902]]}, "structure_after_r2scan": {"lattice_angstrom": [[12.216, -0.256, 0.143], [-0.256, 12.145, 0.204], [0.143, 0.204, 11.564]], "sites_fractional": [["Ga", 0.7369, 0.5742, 0.6582], ["O", 0.4382, 0.1135, 0.1989], ["O", 0.1821, 0.4535, 0.1789], ["O", 0.7273, 0.6402, 0.8024], ["O", 0.7319, 0.0517, 0.8094], ["O", 0.8494, 0.3277, 0.1422], ["Ga", 0.1293, 0.0389, 0.7922], ["Ga", 0.8708, 0.5958, 0.8568], ["O", 0.827, 0.685, 0.5695], ["Ge", 0.8165, 0.0502, 0.9232], ["O", 0.8171, 0.4854, 0.9515], ["O", 0.3571, 0.3481, 0.3156], ["Ge", 0.157, 0.2407, 0.9807], ["Ge", 0.3331, 0.7159, 0.8956], ["O", 0.8909, 0.2442, 0.3918], ["O", 0.8239, 0.2869, 0.6697], ["O", 0.0461, 0.3097, 0.0349], ["Ge", 0.3798, 0.7591, 0.3149], ["O", 0.4312, 0.2576, 0.7755], ["O", 0.2326, 0.2758, 0.6561], ["Ge", 0.4784, 0.6313, 0.1044], ["Ga", 0.7179, 0.7305, 0.4666], ["O", 0.7315, 0.5002, 0.1808], ["O", 0.7201, 0.6597, 0.3331], ["Ga", 0.6048, 0.9709, 0.7938], ["Ge", 0.8457, 0.466, 0.0952], ["O", 0.6447, 0.4366, 0.6437], ["O", 0.2283, 0.0601, 0.2718], ["O", 0.8634, 0.5083, 0.7184], ["O", 0.5052, 0.0587, 0.8841], ["O", 0.1915, 0.6856, 0.9031], ["O", 0.099, 0.0765, 0.6449], ["O", 0.2943, 0.015, 0.0311], ["O", 0.0707, 0.8931, 0.2444], ["Ge", 0.1763, 0.3689, 0.7513], ["Ge", 0.9108, 0.3818, 0.4145], ["O", 0.8132, 0.0048, 0.2887], ["O", 0.5649, 0.4775, 0.377], ["O", 0.5047, 0.2518, 0.014], ["Ge", 0.8802, 0.8522, 0.0216], ["Ge", 0.3064, 0.0984, 0.1463], ["O", 0.9805, 0.6906, 0.8064], ["Ge", 0.523, 0.2073, 0.8746], ["O", 0.0189, 0.7916, 0.0113], ["O", 0.8943, 0.8321, 0.1753], ["O", 0.0609, 0.6703, 0.506], ["Ge", 0.548, 0.1994, 0.1482], ["Ga", 0.5423, 0.5063, 0.5416], ["O", 0.6741, 0.8678, 0.4728], ["O", 0.5475, 0.9917, 0.6547], ["Ga", 0.0333, 0.7621, 0.1679], ["Ge", 0.7119, 0.5194, 0.3269], ["Ge", 0.929, 0.3888, 0.676], ["Ge", 0.9537, 0.7533, 0.5317], ["O", 0.8583, 0.1786, 0.9648], ["Ge", 0.3255, 0.5865, 0.6785], ["O", 0.8021, 0.7388, 0.9754], ["O", 0.7626, 0.9582, 0.0492], ["Ge", 0.9307, 0.2289, 0.083], ["Ge", 0.0668, 0.5238, 0.2071], ["Ga", 0.0049, 0.1718, 0.3295], ["O", 0.602, 0.9195, 0.2396], ["Ge", 0.5334, 0.1022, 0.5594], ["O", 0.9195, 0.9535, 0.9122], ["O", 0.5574, 0.0591, 0.4194], ["O", 0.9695, 0.5482, 0.0974], ["O", 0.2919, 0.6695, 0.3927], ["O", 0.9739, 0.129, 0.1796], ["O", 0.5943, 0.6456, 0.0141], ["O", 0.2955, 0.8487, 0.2353], ["O", 0.9848, 0.412, 0.5383], ["O", 0.6274, 0.6307, 0.5632], ["O", 0.1056, 0.6595, 0.2377], ["O", 0.2304, 0.333, 0.8867], ["O", 0.2755, 0.7116, 0.6327], ["O", 0.288, 0.0717, 0.7823], ["Ge", 0.9298, 0.9254, 0.3083], ["O", 0.2054, 0.5043, 0.7106], ["O", 0.4473, 0.8447, 0.4126], ["Ge", 0.3343, 0.1866, 0.6917], ["Ge", 0.6827, 0.299, 0.6781], ["O", 0.2446, 0.2272, 0.108], ["O", 0.9689, 0.4707, 0.3082], ["O", 0.3973, 0.1448, 0.5657], ["O", 0.1788, 0.8878, 0.4588], ["O", 0.6119, 0.8376, 0.8627], ["O", 0.3636, 0.6781, 0.0384], ["O", 0.0327, 0.3519, 0.7679], ["O", 0.4836, 0.7012, 0.2344], ["O", 0.0024, 0.0259, 0.4003], ["O", 0.7797, 0.4425, 0.4315], ["O", 0.1238, 0.2593, 0.3457], ["Ga", 0.0659, 0.9765, 0.5426], ["Ge", 0.6714, 0.722, 0.9105], ["O", 0.1046, 0.123, 0.9186], ["O", 0.9837, 0.8657, 0.6136], ["O", 0.4689, 0.4917, 0.1448], ["O", 0.6485, 0.2624, 0.8226], ["Ge", 0.0832, 0.768, 0.87], ["O", 0.1388, 0.892, 0.819], ["Ge", 0.1994, 0.9227, 0.3098], ["Ga", 0.3601, 0.9878, 0.8945], ["Ge", 0.5711, 0.9193, 0.391], ["Ga", 0.2008, 0.7259, 0.5011], ["O", 0.6191, 0.2198, 0.5757], ["O", 0.6703, 0.1311, 0.1366], ["O", 0.3805, 0.849, 0.86], ["O", 0.5736, 0.3075, 0.2382], ["Ga", 0.2219, 0.3285, 0.2527], ["O", 0.3946, 0.6206, 0.8058], ["O", 0.9003, 0.8092, 0.399], ["Ge", 0.7112, 0.0025, 0.1867], ["Ge", 0.4794, 0.4083, 0.2684], ["O", 0.404, 0.5052, 0.5897]]}, "run_times": ["r²SCAN and HSE06 on the channel's crystal in our DFT code (8 atoms): 8 s on 16 vCPUs (Intel Xeon).", "melt, quench and vibrations of the glass with PET-MAD, 6 runs (114 atoms): 1,743 to 1,894 s each on 4 vCPUs (AMD EPYC).", "r²SCAN relaxation of the glass in our DFT code, 6 runs (114 atoms): 150 to 1,273 s each on 16 vCPUs (Intel Xeon).", "levels of the glass in our DFT code, once with HSE06 and twice with dielectric-dependent PBE0, 6 runs (114 atoms): 797 to 2,028 s each on 16 vCPUs (AMD EPYC, Intel Xeon).", "melt and quench of the insulator on the channel with PET-MAD, 10 runs (294 atoms): 966 to 7,443 s each on 16 vCPUs (AMD EPYC, Intel Xeon).", "r²SCAN relaxation of the stack in our DFT code, 10 runs (390 atoms): 240 to 1,177 s each on 16 vCPUs (Intel Xeon)."]}